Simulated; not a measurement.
{"formula": "Pt3In7", "space_group": "Im-3m", "property": "surface energy and work function", "of": {"face": "(1 0 0)", "termination": "half a plane of In, with PtIn4 at 0.85 Å beneath it as cut"}, "method": {"name": "r²SCAN on a slab", "program": "dft", "known_error": "In our r²SCAN tests, work functions were 0.2 eV too low on average and up to 0.7 (37 faces of 16 crystals), and five elements' mean surface energies within 21% of measurement; compounds' are untested."}, "notes": ["The surface stress is rough: in our test on one face of a metal, it went from 0.8 to 1.9 N/m with the mesh and the thickness.", "The cut leaves half of one plane on each side, and a face that ends in a whole plane can have very different values.", "The slab is bare and stoichiometric. A learned potential (PET-OMat) chose its cut and starting positions, from which r²SCAN relaxed it. A reconstruction may have been missed, and no other thickness was tried.", "The values leave out spin–orbit coupling."], "structure": {"cell": {"a": 9.506}, "sites": [["Pt", "12e", 0.3455, 0, 0], ["In", "12d", 0.25, 0, 0.5], ["In", "16f", 0.1626, 0.1626, 0.1626]], "relaxed_in": "r²SCAN", "starting_structure": "a measured one from the Crystallography Open Database", "slab": {"atoms": 60, "thickness_A": 14.3, "surface_cell": {"a": 9.51, "b": 9.51, "gamma": 90.0}}}, "values": {"surface_energy_J_per_m2": 1.17, "work_function_eV": 4.27, "tensile_surface_stress_averaged_over_directions_N_per_m": 0.5, "outer_atoms_move_out_from_slab_middle_A": {"In": 0.23}}, "ground_state": {"method": "r²SCAN", "program": "dft", "energy_above_hull_meV_per_atom": 11, "magnetic_order": "none"}, "notes_on_the_results": {"notes": ["The cut breaks 13.3 Pt–In (2.79 Å) and 8.9 In–In (2.88 to 3.36 Å) bonds per nm², for the two new faces together.", "Another cut of this face gives 1.15 J/m², as the mean of its two sides.", "Another cut of this face gives 1.12 J/m², as the mean of its two sides."]}, "run_times": {"this_property": ["The learned potential PET-OMat, first guess at the structure, which DFT may not use (20 atoms): 15 s on 4 vCPUs (AMD EPYC).", "The learned potential PET-OMat, screening and relaxations of candidate slabs, 3 runs (at most 112 atoms): from 67 s (1 face) to 5.1 min (7 faces) on 16 vCPUs, summing to 8.1 min.", "r²SCAN relaxation in a fixed cell (80 atoms, 9 k-points, cell with vacuum, 5 steps): 32 s on one H100 GPU.", "r²SCAN relaxation in a fixed cell, 5 runs (cell with vacuum): from 2.9 min (40 atoms, 25 k-points, 3 steps) to 26 min (60 atoms, 16 k-points, 8 steps) on 16 vCPUs (AMD EPYC), summing to 64 min.", "r²SCAN single point, 3 runs: from 11 s (40 atoms, 49 k-points, cell with vacuum) to 20 s (20 atoms, 600 k-points) on one H100 GPU, summing to 42 s.", "r²SCAN single point, 6 runs: from 55 s (20 atoms, 490 k-points) to 5.4 min (60 atoms, 36 k-points, cell with vacuum) on 16 vCPUs, summing to 20 min.", "Together these used 25 vCPU-hours and 73 s of an H100.", "These runs were for 6 cuts of its faces together."]}}